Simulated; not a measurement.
{"formula": "GdAg2In", "space_group": "Fm-3m", "property": "shifts of the vibrations at Γ with pressure", "method": {"name": "harmonic modes at Γ, from force constants by displacements in r²SCAN, in cells with 2% less and more volume, with the shape and atoms relaxed, in the same magnetic order", "program": "The DFT code, with our own scripts for the modes and their slopes", "known_error": "In our only test on a metal, Sb, the slope was nearly twice the measured one, while in 14 insulators without moments, half of 62 measured slopes, all under 10 cm⁻¹ per GPa, were met within 0.4."}, "notes": ["A Grüneisen parameter is −d ln ν/d ln V, and a slope is that times the frequency over the bulk modulus, both at zero pressure and 0 K.", "In our tests, two codes' Grüneisen parameters differed by up to 0.15 for lines above 170 cm⁻¹, and mostly by up to 0.4 for those from 90 to 150, and none under 90 was compared. For a line near 90 cm⁻¹ that pressure softens fast, they were −5.9 and −4.4.", "In our tests on 20 non-magnetic metals in r²SCAN, 1.5 times the k-points along each axis changed the highest line's Grüneisen parameter by 3% or less in 18, and by 10 and 14% in the other two.", "The magnetic order lowers the symmetry, and so splits some lines. Their means are given.", "The k-points can move a metal's low modes far: in our tests a denser mesh raised one by half in one metal, and made a large imaginary one real in another.", "The remaining notes are on the crystal's structure and ground state.", "r²SCAN can choose the wrong magnetic order in a metal."], "caution": "Some of these results are doubtful; see the notes after them.", "values": {"highest_mode_slope_cm-1_per_GPa": 3.0, "highest_mode_gruneisen_parameter": 1.9, "least_gruneisen_parameter_of_modes_from_50_cm-1": 1.9, "modes": [{"frequency_cm-1": 87, "symmetry": "T2g", "allowed_in": "Raman", "gruneisen_parameter": 2.5, "slope_cm-1_per_GPa": 2.7, "kinetic_energy_and_motion": "Ag 100%"}, {"frequency_cm-1": 106, "symmetry": "T1u", "allowed_in": "infrared", "gruneisen_parameter": 2.5, "slope_cm-1_per_GPa": 3.2, "kinetic_energy_and_motion": "In 74%, Ag 24%"}, {"frequency_cm-1": 130, "symmetry": "T1u", "allowed_in": "infrared", "gruneisen_parameter": 1.9, "slope_cm-1_per_GPa": 3.0, "kinetic_energy_and_motion": "Gd 65%, Ag 32%"}], "bulk_modulus_GPa": 82}, "structure": {"cell": {"a": 6.994}, "sites": [["Gd", "4a", 0, 0, 0], ["Ag", "8c", 0.25, 0.25, 0.25], ["In", "4b", 0.5, 0.5, 0.5]], "relaxed_in": "r²SCAN", "starting_structure": "a measured one from the Crystallography Open Database"}, "ground_state": {"method": "r²SCAN", "program": "dft", "energy_above_hull_meV_per_atom": 0, "magnetic_order": "antiferromagnetic"}, "notes_on_the_results": {"notes": ["If it's really a metal, free electrons largely hide the infrared lines.", "A separate calculation of its harmonic spectrum, by frozen waves, found no imaginary mode at its own wavevectors."]}, "run_times": {"this_property": ["r²SCAN relaxation in a fixed cell, 5 runs (8 atoms, 500 k-points, spin-polarised): from 10 s (1 step) to 17 s (3 steps) on 16 vCPUs (AMD EPYC), summing to 66 s.", "r²SCAN finite-difference Γ-point phonons with their ground state, 3 runs (8 atoms, 500 k-points, spin-polarised): 2.6 to 6.8 min each on 16 vCPUs, summing to 12 min.", "Together these used 3.6 vCPU-hours."]}}